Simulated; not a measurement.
{"formula": "Li2PtF6", "space_group": "P4_2/mnm", "property": "orbital make-up of the electronic states", "method": {"name": "r²SCAN, with Löwdin's projections of the states", "program": "our DFT code", "known_error": "In our tests on 61 crystals, our DFT code and VASP agreed within 0.05 eV on a centre and 1 point on a share nine times in ten, but another choice of orbitals often changes a share by 10 to 60% of itself, and typically moves a centre by 0.1 eV, or by 0.3 for an early metal's d and 0.7 for a metal's p."}, "notes": ["Our DFT code projects the states on free atoms' orbitals, made orthogonal by Löwdin's method, and our own script averages over energy, so counts and shares are approximate.", "A shell's centre is the mean energy of the middle 80% of its filled states, over all its element's atoms, and its marks are the means around their 10% and 90% points. Its count includes its share of the bonds, so a formally empty shell has one too.", "What a shell has below the lowest energy that is counted, as in the 2s bands of N, O and F, is left out, so its count can be short.", "Energies are from the valence-band top, and states are counted down to −12 eV. A shell may have gaps between its marks, so its centre is a mean and needn't be a level. Weight in a distant band can pull a mark far out, and the centre too.", "The shares of the highest filled and the lowest empty state are means over any states that are degenerate with them. Those within 0.3 eV can differ, since a flatter band nearby can outweigh that state.", "The rest of the states lies in shells that aren't named, such as most elements' outer s, or in no orbital, as between the atoms. Most metals' empty p shells aren't projected on, so their neighbours' counts and shares take in part of that weight.", "These states are calculated without spin–orbit coupling, which would split Pt 5d.", "The remaining notes are on the crystal's structure and ground state.", "In our tests on compounds of Rh, Ir, Pd, Pt or Au with oxygen or a halogen, the gap in r²SCAN was typically 30 to 50% narrower than HSE06's, which may itself be too wide.", "With spin–orbit coupling a gap in r²SCAN is usually too narrow, so it needn't be nearer the real one than the gap without."], "values": {"filled_shells": {"Pt 5d": {"electrons_per_atom": 7.4, "centre_eV": -3.12, "lower_mark_eV": -6.4, "upper_mark_eV": -0.1}, "F 2p": {"electrons_per_atom": 5.6, "centre_eV": -3.45, "lower_mark_eV": -5.9, "upper_mark_eV": -1.5}}, "shares_within_0.3_eV_of_the_valence_band_top_percent": {"Pt 5d": 53, "F 2p": 46, "the rest": 2}, "shares_within_0.3_eV_of_the_conduction_band_bottom_percent": {"Pt 5d": 56, "F 2p": 39, "the rest": 5}, "shares_of_the_highest_filled_state_percent": {"Pt 5d": 50, "F 2p": 49, "the rest": 1}, "shares_of_the_lowest_empty_state_percent": {"Pt 5d": 58, "F 2p": 35, "the rest": 7}}, "structure": {"cell": {"a": 4.624, "c": 9.117}, "sites": [["Li", "4e", 0, 0, 0.3366], ["Pt", "2a", 0, 0, 0], ["F", "4f", 0.2973, 0.2973, 0], ["F", "8j", 0.3063, 0.3063, 0.3379]], "relaxed_in": "r²SCAN", "starting_structure": "a calculated one from the Materials Project"}, "ground_state": {"method": "r²SCAN", "program": "our DFT code", "energy_above_hull_meV_per_atom": 0, "magnetic_order": "none"}, "notes_on_the_results": {"notes": ["The remaining notes are on the crystal's structure and ground state.", "The crystal's relaxation began in space group P2_1/c with 18 atoms in the primitive cell, and ended within 0.03 Å of the higher symmetry of space group P4_2/mnm."]}, "run_times": {"this_property": ["Our DFT code, r²SCAN single point with density of states (18 atoms, 108 k-points, 864-point k-mesh for the density of states): 15 s on 16 vCPUs (AMD EPYC)."]}}